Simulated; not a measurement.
{"formula": "KCuMnBr5", "space_group": "C2/c", "property": "Bader charges", "method": {"name": "r²SCAN+U+rVV10 (U = 1.7 eV on Mn), with Bader's analysis of the density", "program": "our DFT code", "known_error": "In our tests on over 100 crystals, our DFT code's and VASP's mean charges of an element differed by 0.01 e in the median, and by about 0.3 e at most, in perchlorates, where our DFT code's match a calculation with all the electrons."}, "notes": ["Sites are numbered by element in the order of the structure's list, and are given only where an element's atoms differ by 0.05 e or more.", "A Bader charge is not an oxidation state: in a salt it's usually smaller, and in an alloy it also counts how the atoms share the space.", "Our own script averages the atoms' charges, and gives any maximum of the density on a bond between two like atoms of a non-metal or metalloid to those atoms.", "Electrons between the atoms, as in an electride, count as an atom's unless the density has a maximum there.", "The remaining notes are on the crystal's structure and ground state.", "r²SCAN binds monovalent Cu in halides too weakly against divalent Cu and the metal, by 0.3 to 0.5 eV for each Cu atom in our tests against measurement. So it makes the real CuCl, CuBr and CuI unstable, and halides with less Cu too stable.", "r²SCAN+U+rVV10 can choose the wrong magnetic order, or give one to a crystal that really has none."], "caution": "The crystal's structure or ground state is in some doubt; see the notes after the results.", "structure": {"cell": {"a": 8.409, "b": 12.283, "c": 9.679, "beta": 111.66}, "sites": [["K", "4e", 0, 0.3365, 0.25], ["Cu", "4e", 0, 0.6752, 0.25], ["Mn", "4a", 0, 0, 0], ["Br", "4e", 0, 0.0739, 0.25], ["Br", "8f", 0.09, 0.2069, 0.5961], ["Br", "8f", 0.1712, 0.4457, 0.9414]], "relaxed_in": "r²SCAN+U+rVV10 (U = 1.7 eV on Mn)", "starting_structure": "a calculated one from the Alexandria database"}, "values": {"mean_charges_e": {"K": 0.86, "Cu": 0.79, "Mn": 1.37, "Br": -0.6}, "charges_of_unlike_sites_e": {"Br1": -0.66, "Br2": -0.6, "Br3": -0.58}, "mean_basin_volumes_Å3": {"K": 21.8, "Cu": 14.9, "Mn": 12.1, "Br": 36.7}}, "ground_state": {"method": "r²SCAN+U+rVV10", "program": "our DFT code", "energy_above_hull_meV_per_atom": 64, "magnetic_order": "ferrimagnetic"}, "notes_on_the_results": {"notes": ["The remaining notes are on the crystal's structure and ground state.", "The gap depends on the magnetic order: on the k-points of the final runs in r²SCAN+U+rVV10, an order with opposed spins at +7.9 meV per Mn has a gap of about 0.3 eV, where the given order has none.", "The crystal comes out as a metal with its U, which suits insulators: a U favours moments, and an order of charges or orbitals that would open a gap can be missed."]}, "run_times": {"this_property": ["Our DFT code, r²SCAN+U+rVV10 single point with Bader charges (16 atoms, 240 k-points, spin-polarised): 2.0 min on 16 vCPUs (Intel Xeon)."]}}